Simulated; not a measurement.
{"formula": "Co2Ni6Cu3", "space_group": "R-3m", "property": "Bader charges", "method": {"name": "r²SCAN, with Bader's analysis of the density", "program": "our DFT code", "known_error": "In our tests on over 100 crystals, our DFT code's and VASP's mean charges of an element differed by 0.01 e in the median, and by about 0.3 e at most, in perchlorates, where our DFT code's match a calculation with all the electrons."}, "notes": ["A Bader charge is not an oxidation state: in a salt it's usually smaller, and in an alloy it also counts how the atoms share the space.", "Our own script averages the atoms' charges, and gives any maximum of the density on a bond between two like atoms of a non-metal or metalloid to those atoms.", "Electrons between the atoms, as in an electride, count as an atom's unless the density has a maximum there.", "The remaining notes are on the crystal's structure and ground state.", "r²SCAN puts the magnetic metals Cr, Fe and Co too low in energy beside many of their compounds, so one that has been made can seem unstable, most of all where that element is among its competing phases.", "r²SCAN can give a metal moments that are too large, or that the real one lacks, and can choose the wrong order."], "caution": "The crystal's structure or ground state is in some doubt; see the notes after the results.", "values": {"mean_charges_e": {"Co": 0.13, "Ni": -0.06, "Cu": 0.03}, "mean_basin_volumes_Å3": {"Co": 10.4, "Ni": 10.9, "Cu": 10.7}}, "structure": {"cell": {"a": 2.469, "c": 67.196}, "sites": [["Co", "6c", 0, 0, 0.4549], ["Ni", "6c", 0, 0, 0.0918], ["Ni", "6c", 0, 0, 0.1818], ["Ni", "6c", 0, 0, 0.3638], ["Cu", "3a", 0, 0, 0], ["Cu", "6c", 0, 0, 0.2724]], "relaxed_in": "r²SCAN", "starting_structure": "a calculated one from the Alexandria database"}, "ground_state": {"method": "r²SCAN", "program": "our DFT code", "energy_above_hull_meV_per_atom": 34, "magnetic_order": "ferromagnetic", "kind_of_order_is_decided_in_this_method": false}, "notes_on_the_results": {"notes": ["The remaining notes are on the crystal's structure and ground state.", "The magnetic order is undecided, since the lowest states are too close to rank with confidence."]}, "run_times": {"this_property": ["Our DFT code, r²SCAN single point with Bader charges (11 atoms, 800 k-points, spin-polarised): 63 s on 16 vCPUs (AMD EPYC)."]}}